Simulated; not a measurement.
{"formula": "Sr2MnReN4", "space_group": "Pmmn", "property": "electric field gradients and quadrupole couplings", "method": {"name": "r²SCAN", "program": "dft", "known_error": "In our tests on 74 crystals, none a known magnet or with a U, 83 quadrupole couplings lay typically 10% from the measured ones, but small ones can be far off, and in four salts with nearly degenerate d orbitals Fe's Mössbauer splittings were mostly 1.6 to 3 times too large."}, "notes": ["The gradients are for atoms at rest. Vzz is the tensor's principal value of largest size. A coupling is the size of eQVzz/h, for the isotope's tabulated quadrupole moment Q (Stone, IAEA, INDC(NDS)-0833, 2021). A site's number counts its element's sites in the structure's order. The gradients are calculated with harder PAW data than usual, which can change the gradients at elements other than Re by about a tenth.", "Spin–orbit coupling is left out, which can move the gradients at and beside Re. In our tests it moved some heavy elements' by next to nothing, and Bi's in Bi₂Se₃ by over half.", "The gradients are those of the magnetic state, whose order, uneven filling of the orbitals or slight distortion can give a site a gradient or an asymmetry that the structure's symmetry forbids. Where it makes a site's atoms differ, the largest is given. An NQR line leaves out the hyperfine field of that order, which would split it.", "The remaining notes are on the crystal's structure and ground state.", "r²SCAN can give a metal moments that are too large, or that the real one lacks, and can choose the wrong order."], "caution": "Some of these results are doubtful; see the notes after them.", "values": {"sites": {"Sr": {"Vzz_1e21_V_per_m2": 6.69, "asymmetry": 0.91, "isotope": "87Sr", "quadrupole_coupling_size_MHz": 49.3, "highest_NQR_line_MHz": 7.64}, "Mn": {"Vzz_1e21_V_per_m2": -1.21, "asymmetry": 0.78, "isotope": "55Mn", "quadrupole_coupling_size_MHz": 9.67, "highest_NQR_line_MHz": 2.65}, "Re": {"Vzz_1e21_V_per_m2": -12.4, "asymmetry": 0.99, "isotope": "187Re", "quadrupole_coupling_size_MHz": 581, "highest_NQR_line_MHz": 154}, "N1": {"Vzz_1e21_V_per_m2": -2.73, "asymmetry": 0.54, "isotope": "14N", "quadrupole_coupling_size_MHz": 1.35, "highest_NQR_line_MHz": 1.19}, "N2": {"Vzz_1e21_V_per_m2": 0.83, "asymmetry": 0.69, "isotope": "14N", "quadrupole_coupling_size_MHz": 0.41, "highest_NQR_line_MHz": 0.378}}}, "structure": {"origin_choice": 2, "cell": {"a": 5.779, "b": 7.112, "c": 6.131}, "sites": [["Sr", "4e", 0.25, 0.0025, 0.2409], ["Mn", "2a", 0.25, 0.25, 0.7824], ["Re", "2b", 0.25, 0.75, 0.7985], ["N", "4e", 0.25, 0.524, 0.6541], ["N", "4f", 0.5074, 0.25, 0.0007]], "relaxed_in": "r²SCAN", "starting_structure": "a calculated one from the Alexandria database"}, "ground_state": {"method": "r²SCAN", "program": "dft", "energy_above_hull_meV_per_atom": 35, "magnetic_order": "antiferromagnetic"}, "notes_on_the_results": {"notes": ["By Löwdin's projections, Re's d orbitals hold 5.17 electrons, and dxy + dx²−y² − (dxz + dyz)/2 − dz² is +0.21, with z along the axis of Vzz. These counts move charge from anions to cations, so they compare only between sites with like neighbours, and to about 0.03 electron. A positive imbalance makes Vzz more positive, but uneven p orbitals, which aren't counted, often outweigh it.", "At Sr, Mn, N1 and N2, a coarser mesh of k-points may change the gradient by up to a quarter, or by 0.04 × 10²¹ V/m² where it is small.", "Where the asymmetry is near 1, Vzz's sign and axis say little.", "The remaining notes are on the crystal's structure and ground state.", "Without a U, r²SCAN may turn an insulating nitride with moments into a metal: in our tests HSE06 opened a gap of over 0.3 eV in 12 of 40 such metals."]}, "run_times": {"this_property": ["r²SCAN single point with electric field gradients, 2 runs (16 atoms, spin-polarised, 800 eV cutoff): 5.1 min (360 k-points) and 5.8 min (784 k-points) on 16 vCPUs (Intel Xeon).", "r²SCAN single point (16 atoms, 360 k-points, spin-polarised): 55 s on 16 vCPUs (Intel Xeon).", "Together these used 3.1 vCPU-hours."]}}